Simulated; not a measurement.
{"formula": "MgFe3B2", "space_group": "P6_422", "property": "magnetic ground state among collinear orders", "method": {"name": "r²SCAN", "program": "dft", "known_error": "On metals of V to Ni other than oxides and halides in our tests, it told rightly whether a magnet has a net moment or is an antiferromagnet in 82 of 96, made strong magnets' net moments 14% too large on average, and gave moments to 13 of 22 that have no magnetic order. Its competing phases and elements may have used any of our builds. Put on one zero, their energies agreed within 0.13 meV per atom in nine of ten, but about one magnetic run in fifty ended in another state."}, "notes": ["The moments are spins alone, and a site's is that within a sphere whose radius is about 0.4 of its atom's shortest bond.", "A label such as Fe1 counts that element's sites, in the structure's order.", "Moments that are too large can reverse the polarisation's sign, as they do in iron.", "r²SCAN puts the magnetic metals Cr, Fe and Co too low in energy beside many of their compounds, so one that has been made can seem unstable, most of all where that element is among its competing phases.", "In our tests r²SCAN made most magnetic metals' net moments too large, a few by over half. A weak moment can be several times too large, and even a large one may not be real."], "caution": "Some of these results are doubtful; see the notes after them.", "values": {"magnetic_order": "ferromagnetic", "kind_of_order_is_decided_in_this_method": true, "net_moment_μB_per_formula_unit": 5.97, "magnetisation_T": 1.11, "site_moments_μB": {"Mg": -0.07, "Fe1": 2.53, "Fe2": 1.89, "B": -0.1}, "spin_polarisation_at_fermi_level_percent": -47, "list_of_orders": [{"order": "parallel spins", "energy_meV_per_magnetic_atom": 0}, {"order": "spins opposed in none of the Fe1–Fe2 pairs at 2.50 Å, half at 2.57 Å and none of the Fe2–Fe2 pairs at 2.59 Å", "energy_meV_per_magnetic_atom": 49}, {"order": "spins opposed in 1/3 of the Fe1–Fe2 pairs at 2.50 Å, none at 2.57 Å and 1/3 of the Fe2–Fe2 pairs at 2.59 Å", "energy_meV_per_magnetic_atom": 73}, {"order": "spins opposed in all of the Fe1–Fe2 pairs at 2.50 Å, none at 2.57 Å and none of the Fe2–Fe2 pairs at 2.59 Å", "energy_meV_per_magnetic_atom": 140}]}, "structure": {"cell": {"a": 4.934, "c": 8.881}, "sites": [["Mg", "3a", 0, 0, 0], ["Fe", "3d", 0.5, 0, 0.5], ["Fe", "6f", 0.5, 0, 0.2104], ["B", "6i", 0.395, 0.79, 0]], "relaxed_in": "r²SCAN", "starting_structure": "a guess, made by putting other elements into another crystal's structure, and relaxing or resizing it with learned potentials"}, "ground_state": {"method": "r²SCAN", "program": "dft", "energy_above_hull_meV_per_atom": 63}, "notes_on_the_results": {"notes": ["By their coarse meshes of k-points, the list's energies can be several meV off.", "The polarisation is averaged over about 0.1 eV, and is negative since it favours the minority spin.", "This is the lowest state found from 17 collinear starts. The list's distances and energies, per Fe, are from rougher runs with fewer k-points, on the structure relaxed from parallel spins. With the two compared states relaxed and with the full k-points, the best other state of short period (spins opposed in 1/3 of the Fe1–Fe2 pairs at 2.50 Å, none at 2.57 Å and 1/3 of Fe2–Fe2 at 2.59 Å) lies 60 meV per Fe higher. An order that turns over less often, as with two layers up and two down, or unevenly, as with one spin in four, lies closer to parallel spins, at +41 meV per Fe with the full k-points, but isn't counted as the best other state. The list leaves out further states, from +86 up."]}}